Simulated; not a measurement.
{"formula": "BaCaAu2Ga2", "space_group": "P-3m1", "property": "Bader charges", "method": {"name": "r²SCAN, with Bader's analysis of the density", "program": "our DFT code", "known_error": "In our tests on over 100 crystals, our DFT code's and VASP's mean charges of an element differed by 0.01 e in the median, and by about 0.3 e at most, in perchlorates, where our DFT code's match a calculation with all the electrons."}, "notes": ["A Bader charge is not an oxidation state: in a salt it's usually smaller, and in an alloy it also counts how the atoms share the space.", "Our own script averages the atoms' charges, and gives any maximum of the density on a bond between two like atoms of a non-metal or metalloid to those atoms.", "Electrons between the atoms, as in an electride, count as an atom's unless the density has a maximum there.", "The values leave out spin–orbit coupling."], "values": {"mean_charges_e": {"Ba": 1.31, "Ca": 1.4, "Au": -1.3, "Ga": -0.06}, "mean_basin_volumes_Å3": {"Ba": 28.8, "Ca": 12.9, "Au": 31.5, "Ga": 21.9}}, "structure": {"cell": {"a": 4.6, "c": 8.102}, "sites": [["Ba", "1a", 0, 0, 0], ["Ca", "1b", 0, 0, 0.5], ["Au", "2d", "1/3", "2/3", 0.3006], ["Ga", "2d", "1/3", "2/3", 0.6996]], "relaxed_in": "r²SCAN", "starting_structure": "a calculated one from the Alexandria database"}, "ground_state": {"method": "r²SCAN", "program": "our DFT code", "energy_above_hull_meV_per_atom": 42, "magnetic_order": "none"}, "run_times": {"this_property": ["Our DFT code, r²SCAN single point with Bader charges (6 atoms, 726 k-points): 18 s on 4 vCPUs (AMD EPYC)."]}}